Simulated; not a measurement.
{"formula": "Na3CeNp2Te6", "space_group": "C2/m", "property": "effective masses", "method": {"name": "r²SCAN+rVV10 without spin–orbit coupling or phonons, as the bare bands' conductivity masses, averaged over each edge's carriers at 300 K", "program": "The DFT code and BoltzTraP2 26.3.1"}, "notes": ["A carrier's mass is the harmonic mean over directions.", "The distance to the next band is the least at one k-point, among the states within 0.1 eV of the edge.", "A density-of-states mass is that of one band with both spins which would hold as many carriers.", "The moments are held in their order, which a real crystal may have lost at 300 K. Another order, even of nearly the same energy, can halve or double a heavy mass.", "In reality an actinide's 5f bands are much changed by spin–orbit coupling and by correlation, which are left out, so the figures for any edge that is made of them are only a rough guide.", "Coordinates of k are in the reciprocal axes of the conventional cell.", "The remaining notes are on the crystal's structure and ground state.", "r²SCAN leaves the 4f electron of trivalent Ce at the Fermi level, which can make an insulator a metal. A partly filled 4f shell has several states in r²SCAN, and a calculation can end in one that is up to 0.1 eV per atom above the lowest.", "A partly filled 5f shell has several states in r²SCAN, and a calculation can end in one that is up to 0.1 eV per atom above the lowest, with another gap and another ranking of the magnetic orders.", "The ground state's moments on neptunium are the spins alone, without the orbital moments that spin–orbit coupling brings. The real moments on neptunium, and their order, may be quite different, or they may vanish.", "Spin–orbit coupling, which is left out, splits the 5f bands of neptunium, and may change the band gap markedly.", "Beside the open 4f shell of trivalent Ce, Eu or Yb, the gap in r²SCAN+rVV10 usually opens at the 4f levels, and was 4 to 8 times too narrow in our tests on five oxides.", "r²SCAN+rVV10 can choose the wrong magnetic order, or give one to a crystal that really has none."], "caution": "Some of these results are doubtful; see the notes after them.", "structure": {"cell": {"a": 7.863, "b": 13.593, "c": 7.848, "beta": 109.35}, "sites": [["Na", "2a", 0, 0, 0], ["Na", "4g", 0, 0.3342, 0], ["Ce", "2d", 0, 0.5, 0.5], ["Np", "4h", 0, 0.167, 0.5], ["Te", "4i", 0.2454, 0, 0.7421], ["Te", "8j", 0.2491, 0.3317, 0.7424]], "relaxed_in": "r²SCAN+rVV10", "starting_structure": "a calculated one from the Alexandria database"}, "values": {"electron_mass_mₑ": 2.7, "electron_masses_by_direction_mₑ": {"along [10−1]": 1.9, "along [101]": 3.3, "along b": 3.3}, "electron_density_of_states_mass_mₑ": 2.1, "effective_density_of_conduction_states_at_300_K_per_cm3": 7.5e+19, "conduction_bottom_at": "zone-boundary point k = (0.5, 0.5, −0.5)", "distance_to_the_next_conduction_band_of_its_spin_eV": 0.02, "distance_to_the_conduction_bottom_of_the_other_spin_eV": 0.35, "hole_mass_mₑ": 6.3, "hole_masses_by_direction_mₑ": {"at 3° from a": 3.3, "along b": 9.2, "at 3° from the normal to the ab plane": 17}, "hole_density_of_states_mass_mₑ": 3.9, "effective_density_of_valence_states_at_300_K_per_cm3": 2e+20, "valence_top_at": "Γ", "distance_to_the_next_valence_band_of_its_spin_eV": 0.0, "distance_to_the_valence_top_of_the_other_spin_eV": 0.94}, "ground_state": {"method": "r²SCAN+rVV10", "program": "dft", "energy_above_hull_meV_per_atom": 2, "magnetic_order": "ferromagnetic", "kind_of_order_is_decided_in_this_method": false}, "notes_on_the_results": {"notes": ["HSE06 puts the conduction bottom at zone-boundary point k = (0, 1, 0), so the electrons' masses may differ from these.", "The conduction band may be cerium's 4f, which r²SCAN misplaces.", "The remaining notes are on the crystal's structure and ground state.", "The magnetic order is undecided, since the runs disagree on how the lowest states rank.", "The magnetic order is in doubt, since the runs that ranked the orders may have filled the orbitals differently."], "on_the_method": {"known_error": "We have no test on magnets or on bands as narrow as its holes', whose masses depend strongly on the functional, and whose real carriers often hop as small polarons."}}, "run_times": {"this_property": ["r²SCAN+rVV10 single point with band energies, 6 runs (12 atoms, 5×5×5 k-mesh, spin-polarised): from 4.2 min (bands at 281 k-points) to 9.3 min (bands at 320 k-points) on 16 vCPUs (Intel Xeon), summing to 36 min.", "BoltzTraP2, band interpolation and Boltzmann transport (12 atoms, 11 bands, 635 irreducible k-points): 20 s on 4 vCPUs (AMD EPYC).", "Together these used 9.6 vCPU-hours."]}}